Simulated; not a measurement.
{"formula": "YPd2GeSi", "space_group": "I4mm", "property": "optical response and colour of a metal", "method": {"name": "r²SCAN", "program": "dft", "known_error": "In our tests on 21 metals, its reflectance near 633 nm missed the measured one by 4 percentage points in the median, but by 19 to 28 in copper, TiN and AuAl₂, and in an earlier test by 38 in VN."}, "notes": ["The spectrum is that of independent particles, without local fields or spin–orbit coupling. The free electrons' damping isn't calculated, but taken as 0.1 eV. The transitions between bands are smeared by 0.1 eV, and their lifetimes, which would smooth peaks and dips, are left out.", "A reflectance is a flat surface's at normal incidence, and the colour is that of its mirror reflection in daylight. They and ε are means over polarisations. The film is free-standing and has that mean ε, and the sunlight is AM1.5G. The sphere is far smaller than the wavelength, and a value for a range is a mean over photon energy.", "The lowest plasmon is taken as the first energy at which ε₁ rises through zero with an ε₂ under 2, or under 5 if that zero is sharp. The strongest peak of energy loss can lie far higher. Over 8 eV ε₁ often grazes zero, so the plasmon can be many eV wide, and another zero could have counted. Its energy hasn't been tested against measurement."], "values": {"unscreened_plasma_energy_of_free_electrons_eV": 5.48, "least_unscreened_plasma_energy_over_polarisations_eV": 4.63, "polarisation_of_plasmon_and_onset": "along c", "lowest_plasmon_eV": 14.8, "interband_onset_eV": null, "reflectance_percent": {"450 nm": 39, "550 nm": 47, "633 nm": 57, "650 nm": 58}, "permittivity_at_633_nm": {"ε1": -5.0, "ε2": 11}, "interband_ε2": {"0.5 eV": 37, "0.75 eV": 35, "1 eV": 27, "1.25 eV": 19, "1.5 eV": 14, "2 eV": 10, "3 eV": 8.5, "5 eV": 7.6}, "plasmonic_quality_−ε1/ε2_at_633_nm": 0.46, "colour_CIELAB": {"L*": 75, "a*": 5, "b*": 11, "C*": 12}, "sunlight_absorbed_by_an_opaque_piece_percent": 40, "daylight_through_a_10_nm_film_percent": 45, "width_of_hyperbolic_range_eV": 0.0, "absorption_of_a_small_sphere_in_water_um2_per_um3": {"400 to 700 nm": 25, "700 to 1350 nm": 6.2}, "mean_interband_ε2_from_800_to_2500_nm": 26}, "structure": {"cell": {"a": 4.177, "c": 10.056}, "sites": [["Y", "2a", 0, 0, 0], ["Pd", "4b", 0, 0.5, 0.2444], ["Ge", "2a", 0, 0, 0.3863], ["Si", "2a", 0, 0, 0.6222]], "relaxed_in": "r²SCAN", "starting_structure": "a calculated one from the Open Quantum Materials Database"}, "ground_state": {"method": "r²SCAN", "program": "dft", "energy_above_hull_meV_per_atom": 0, "magnetic_order": "none"}, "notes_on_the_results": {"notes": ["The free electrons' plasma energy is 5.48 eV (4.6 across c and 6.9 along c). The plasmon is given for light polarised along c, where the crystal conducts best. That polarisation's ε₁ first rises through zero at 2.89 eV, but with an ε₂ of 5.4 that is too damped to count as a plasmon. The lowest zero that is sharp, or has little loss, is the plasmon at 14.80 eV.", "For light polarised along c, the ε₂ of the transitions between bands is already over 1 at 0.3 eV, the lowest energy that is looked at, so no onset is given. A clear window, in which it stays under 1 just above the plasmon, is looked for only where the plasmon lies under 5 eV.", "At 633 nm, by axis, ε is −2.3 + 12i across c and −10 + 7.8i along c. Depending on the polarisation, it reflects 50% across c and 72% along c, a contrast of 22 points.", "The absorption of a small sphere of it in water has no strong, clear peak between 0.5 and 5 eV. The sphere's plasmon needs ε₁ near −3.5 and a small ε₂.", "From 2.20 eV to 2.89 eV, ε₁ is negative for one polarisation and positive for another, and that is the widest of several such stretches. But to count as hyperbolic it has to be larger in size than ε₂ in both, and no such range is 0.05 eV wide. Within that stretch it comes nearest at 2.48 eV, where ε is 3.3 + 10i across c and −3.4 + 5.2i along c."]}, "run_times": {"this_property": ["r²SCAN single point with independent-particle optics (5 atoms, 864 k-points, 76 bands, k·p interpolation between the k-points): 68 s on 4 vCPUs (AMD EPYC)."]}}